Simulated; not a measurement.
{"formula": "Ra2Sr2Sb2O", "space_group": "I4/mmm", "property": "Mössbauer parameters", "of": {"nucleus": "121Sb"}, "method": {"name": "r²SCAN+rVV10", "program": "dft", "known_error": "In our tests its isomer shifts missed 16 measured ones by 0.5 mm/s on average, and its quadrupole couplings missed 83 measured ones of various elements, three of them Sb's, by 10% in the median."}, "notes": ["The parameters are for atoms at rest. Velocities are for the γ ray of 37.13 keV. The coupling is eQVzz, for the ground level's tabulated quadrupole moment Q of −543 mb (Stone, IAEA, INDC(NDS)-0833, 2021).", "The isomer shift is against InSb, from the density at the nucleus by a straight line that is fitted to the measured shifts of 16 sites. In our tests that line put InSb itself at +0.47 mm/s, and not at zero. How well it ranks similar crystals hasn't been tested.", "Spin–orbit coupling is left out, which can move the gradients at and beside Sb. In our tests it moved some heavy elements' by next to nothing, and Bi's in Bi₂Se₃ by over half.", "The remaining notes are on the crystal's structure and ground state.", "Nearly all the compounds of Ra from which the hull is built are copies of like elements' compounds, so a missing competing phase is likelier than usual.", "Without spin–orbit coupling, a narrow gap in r²SCAN+rVV10 of a compound of Sb, Te, Hg or Tl can be too wide as well as too narrow.", "With spin–orbit coupling a gap in r²SCAN+rVV10 is usually too narrow, so it needn't be nearer the real one than the gap without."], "values": {"sites": {"Sb": {"isomer_shift_mm_per_s": 1.45, "quadrupole_coupling_mm_per_s": -0.14, "Vzz_1e21_V_per_m2": 0.31, "asymmetry": 0, "Vzz_axis": "along c (towards a neighbouring Ra)"}}}, "structure": {"cell": {"a": 5.118, "c": 18.27}, "sites": [["Ra", "4e", 0, 0, 0.1677], ["Sr", "4c", 0, 0.5, 0], ["Sb", "4e", 0, 0, 0.3711], ["O", "2a", 0, 0, 0]], "relaxed_in": "r²SCAN+rVV10", "starting_structure": "a guess, made by putting other elements into another crystal's structure, with its cell estimated from like compounds, by learned potentials and a fit to DFT's volumes"}, "ground_state": {"method": "r²SCAN+rVV10", "program": "dft", "energy_above_hull_meV_per_atom": 0, "magnetic_order": "none"}, "notes_on_the_results": {"notes": ["By Löwdin's projections, Sb's valence shell holds 1.45 s and 3.98 p electrons, of which the p orbital along the axis of Vzz holds 1.34 electrons, and the two across it 1.32 each on average. These counts move charge from anions to cations, so they compare only between sites with like neighbours, and to about 0.03 electron. In our tests an imbalance of under 0.2 electron followed the gradient poorly. In a few test crystals an s electron was worth about −19 mm/s of shift, and a p electron +1."]}, "run_times": {"this_property": ["r²SCAN+rVV10 single point with electric field gradients (7 atoms, 200 k-points): 39 s on 4 vCPUs (Intel Xeon).", "r²SCAN+rVV10 single point (7 atoms, 200 k-points): 38 s on 4 vCPUs (Intel Xeon).", "Together these used 5.1 vCPU-minutes."]}}